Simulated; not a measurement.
{"formula": "CaSn2P2", "space_group": "P6_3/mmc", "property": "large polarons", "method": {"name": "r²SCAN+rVV10, by Fröhlich's model and Feynman's solution of it, from the band masses, the Born charges and the vibrations at Γ, with the response to a field in r²SCAN", "program": "dft", "known_error": "In our tests on six simple semiconductors and halides, the electrons' coupling lay within 20% of the value that follows from measurements in five (listed by Devreese, arXiv:cond-mat/0004497) and was half of it in CuCl (whose measured phonon we took from memory), and holes, edges of d or f bands and compounds of Pb, Bi or Po weren't tested."}, "notes": ["Spin–orbit coupling is left out. Where an edge is made of the levels of Sn, other than s levels, it can change that carrier's mass severalfold, and the other values change with the mass.", "Masses are in electron masses, at the polar phonons' energy from each band edge, and α is the Fröhlich coupling. The model leaves out short-range forces, which can trap a carrier whatever its α.", "Here k is in the reciprocal vectors of the cell that is given."], "caution": "Some of these results are doubtful; see the notes after them.", "structure": {"cell": {"a": 3.918, "c": 21.569}, "sites": [["Ca", "2a", 0, 0, 0], ["Sn", "4f", "1/3", "2/3", 0.1502], ["P", "4f", "1/3", "2/3", 0.5846]], "relaxed_in": "r²SCAN+rVV10", "starting_structure": "a calculated one, made by putting other elements into a structure from the Materials Project or the Crystallography Open Database and relaxing it with the learned potential PET-OMat"}, "values": {"electron_frohlich_coupling": null, "electron_polaron_binding_meV": null, "electron_polaron_mass_m_e": null, "hole_frohlich_coupling": null, "hole_polaron_binding_meV": null, "hole_polaron_mass_m_e": null, "mean_longitudinal_polar_phonon_meV": null}, "ground_state": {"method": "r²SCAN+rVV10", "program": "dft", "energy_above_hull_meV_per_atom": 58, "magnetic_order": "none"}, "notes_on_the_results": {"notes": ["A vibration at Γ is too near zero to tell whether the crystal would distort. It lies at 13i cm⁻¹, and its kinetic energy is 70% Sn, 18% P and 12% Ca.", "ε∞ is 9.10. What follows is for the undistorted crystal, and leaves out any vibration that stays imaginary with the long wave's own field. By the others, 1/ε∞ − 1/ε₀, as a mean over directions, is 0.0308. The longitudinal polar modes that screen most lie at about 38 meV. Of all this, only ε∞ counts as a value.", "Electrons, at a point near k = (0.38, 0, 0): the conductivity mass is 0.31, and α uses ⟨√m⟩² = 0.33. Summed over the polar modes, α is 0.33, and with a mean phonon of 39 meV the length √(ħ/2mω) is 17.3 Å. The polaron is bound by 12.9 meV, and its mass is 0.33. None of these numbers for the electrons counts as a value, since the crystal may distort.", "Holes, at Γ: the conductivity mass is 0.30, and α uses ⟨√m⟩² = 0.37. Summed over the polar modes, α is 0.35, and with a mean phonon of 39 meV the length √(ħ/2mω) is 16.3 Å. The polaron is bound by 13.7 meV, and its mass is 0.32. With the band's anisotropy, the coupling is taken to add to the polaron's mass as α = 0.45 would in a round band. By direction and band, the masses run from about 0.13 to 0.74 or more, so one mass stands for them only roughly. None of these numbers for the holes counts as a value, since the crystal may distort.", "With so narrow a calculated gap, ε∞ and a light band's mass can be far off, and the polarons' values with them.", "The remaining notes are on the crystal's structure and ground state.", "The crystal lies 58 meV per atom above another structure of this formula, one from Alexandria in space group R-3m.", "At its size, the gap in r²SCAN+rVV10 is typically 20 to 40% too narrow, by our tests, and can be under half the real one."]}, "run_times": {"this_property": ["r²SCAN+rVV10 finite-difference Γ-point phonons with their ground state (10 atoms, 128 k-points): 90 s on 16 vCPUs (Intel Xeon).", "r²SCAN DFPT permittivity and Born charges with their ground state (10 atoms, 128 k-points, 200-point k-mesh for the field's response in a reduced basis, 1,296-point k-mesh for the sum of the electric susceptibility): 37 s on one H100 GPU.", "r²SCAN+rVV10 single point with band energies, 2 runs (10 atoms, 128 k-points): 8 s (bands at 92 k-points) and 9 s (bands at 42 k-points) on 16 vCPUs (Intel Xeon).", "r²SCAN+rVV10 single point with band energies (10 atoms, 128 k-points, bands at 1 k-point): 18 s on 4 vCPUs (Intel Xeon).", "Together these used 30 vCPU-minutes and 37 s of an H100."]}}